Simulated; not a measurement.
{"material": "amorphous Ca₇₀Zr₂₀Mg₅P₅", "nominal_atomic_percent": {"Ca": 70.0, "Mg": 5.0, "P": 5.0, "Zr": 20.0}, "how_its_cells_were_made": "The learned potential PET-MAD-S 1.6 cooled 6 melts of about 100 atoms (starting temperature 1900 to 2000 K) at 21 to 22 K/ps, with its pressure corrected to DFT's, to 45% of their starting temperature, and then to 300 K in a few ps. VASP, in r²SCAN at one k-point, without spin, then relaxed each glass's atoms and volume at 0 K. So fast a quench leaves more disorder than a real glass has, and the composition may really crystallise or unmix.", "caution": "Some of these results are doubtful; see the notes after them.", "cell": "Number 2 of 6. One cell's values scatter about the glass's.", "atoms_in_the_cell": {"Ca": 71, "Mg": 5, "P": 6, "Zr": 20}, "structure": {"method": "A learned potential's quench, relaxed in r²SCAN by VASP.", "cubic_cell_side_angstrom": 15.446, "positions_angstrom": {"Ca": [[4.32, 13.02, 12.08], [2.58, 10.55, 2.63], [10.75, 0.14, 14.66], [2.71, 6.21, 2.03], [1.93, 7.73, 5.22], [12.85, 12.24, 15.43], [8.14, 9.47, 1.85], [0.15, 12.4, 8.54], [1.02, 15.35, 6.05], [12.79, 3.02, 0.78], [6.79, 10.08, 13.24], [8.17, 0.53, 2.89], [11.32, 10.62, 7.68], [11.21, 11.17, 3.57], [4.35, 3.2, 8.31], [8.91, 12.87, 0.8], [14.07, 0.34, 9.1], [7.99, 2.57, 8.7], [5.16, 12.47, 0.09], [11.87, 3.49, 9.4], [11.66, 14.96, 2.78], [8.21, 11.2, 9.67], [2.12, 3.38, 5.07], [14.98, 12.92, 3.34], [6.77, 5.82, 1.69], [6.52, 0.47, 15.0], [14.72, 10.05, 5.87], [8.28, 13.7, 12.54], [14.69, 9.22, 1.95], [10.82, 1.56, 6.29], [14.63, 5.53, 3.78], [8.4, 7.04, 4.76], [8.97, 3.31, 0.25], [2.8, 12.02, 5.9], [1.22, 2.97, 1.42], [1.47, 12.18, 15.29], [4.63, 4.14, 14.38], [0.4, 3.86, 13.29], [13.98, 9.32, 9.85], [1.5, 1.97, 10.74], [6.19, 12.53, 3.51], [10.64, 4.09, 3.6], [15.35, 3.41, 7.89], [13.44, 0.99, 12.48], [7.43, 3.24, 5.21], [2.87, 14.73, 2.54], [4.82, 5.52, 5.06], [2.92, 14.76, 9.06], [5.11, 0.11, 5.75], [10.43, 14.91, 9.54], [15.29, 9.66, 13.46], [14.64, 6.12, 0.16], [8.6, 6.54, 13.42], [12.31, 12.25, 11.37], [4.75, 8.69, 0.57], [2.73, 0.53, 14.24], [11.07, 7.03, 1.15], [12.63, 7.63, 13.12], [14.04, 1.84, 4.27], [8.92, 2.31, 12.11], [10.25, 10.2, 13.8], [14.81, 15.38, 0.42], [6.61, 14.55, 9.07], [5.24, 1.58, 11.56], [12.03, 4.28, 12.84], [5.3, 9.05, 4.71], [0.41, 13.59, 12.1], [12.85, 13.75, 6.27], [4.9, 2.51, 2.43], [8.98, 13.7, 5.94], [11.9, 7.71, 5.0]], "Mg": [[8.35, 10.28, 5.72], [3.17, 4.78, 11.4], [4.2, 11.79, 8.91], [12.7, 4.55, 6.28], [6.09, 12.09, 6.73]], "P": [[15.37, 6.68, 12.84], [1.75, 9.17, 0.22], [14.35, 3.15, 10.79], [4.23, 7.4, 7.06], [0.65, 7.67, 9.21], [12.05, 6.27, 10.76]], "Zr": [[2.14, 6.95, 14.3], [2.2, 5.9, 8.15], [4.55, 6.8, 9.64], [1.96, 7.76, 11.39], [2.6, 9.12, 8.3], [5.97, 9.15, 8.01], [3.15, 9.75, 13.39], [4.81, 7.13, 12.73], [4.51, 9.47, 10.75], [7.34, 7.77, 10.46], [6.6, 4.95, 10.91], [9.49, 5.74, 9.96], [10.5, 8.56, 10.57], [9.68, 5.01, 7.08], [14.81, 6.75, 7.26], [6.85, 6.11, 7.88], [14.68, 5.81, 10.37], [11.96, 6.89, 8.24], [1.9, 10.79, 10.81], [9.17, 7.93, 7.93]]}}, "density": {"method": "The volume that VASP's r²SCAN gave after the learned potential's quench.", "known_error": "Against 31 measured amorphous metals it was 3% high on average, and its root-mean-square error in a change was 9%.", "g_per_cm3": 2.24}, "resistivity": {"method": "Calculated by the Kubo–Greenwood formula, in r²SCAN without spin, by our plane-wave PAW DFT code, at 500 eV on a shifted 3×3×3 mesh. The formula's delta function is broadened to a half-width of 0.1 eV at 1/e of its height. The conductivity is averaged over the axes. The structure is VASP's relaxed one, with no thermal motion, so the temperature enters only by the Fermi function. Spin–orbit coupling, localisation beyond the cell, and a real sample's impurities, voids and surfaces are left out.", "known_error": "It narrowly missed our bar on 93 measured amorphous metals with under 40% of Mn, Fe and Co. It was about 10% low on average, and the root-mean-square error of the logarithm was 26% (32% among films), against 53% for one constant. By a split made afterwards, the 71 that are based on transition metals give 21% against 28%, with 83% of clearly different pairs in the right order, where our bar is 85%. All ten that measure over 300 µΩ cm came out at 0.4 to 0.7 of that. Only one of the 93 held nitrogen, and none was a boride or phosphide of an early transition metal.", "cautions": ["Some of these results are doubtful; see the notes after them."], "at_300_k_microohm_cm": 115.0, "at_other_broadenings_microohm_cm": {"0.05 eV": 110.0, "0.2 eV": 125.0, "0.4 eV": 161.0}, "notes_on_the_results": {"cautions": ["In this cell, the program found no broadening at which the conductivity is level at 300 K.", "Among the checked alloys that were calculated at 100 to 200 µΩ cm, one constant did as well as this method (22%), so a small difference from another such alloy may not be real."]}}, "density_of_states": {"method": "Our sums over the same levels, in r²SCAN without spin, by our plane-wave PAW DFT code, each broadened by exp(−x²/s²) with s = 0.15 eV, and counting both spins.", "known_error": "It wasn't checked against measurements. A measured Sommerfeld coefficient is larger than the bare one, by the electrons' coupling to vibrations and spins.", "at_the_fermi_level_per_ev_and_atom": 1.1}, "notes_on_the_results": {"caution": ["Some or all of this alloy's cells have partly unmixed, into domains about as wide as a cell. So the values can depend on the cell's size, and needn't be a uniform glass's."]}, "run_times": ["r²SCAN ground state and Kubo–Greenwood sums in our DFT code (102 atoms): 677 s on 16 vCPUs (AMD EPYC)."]}